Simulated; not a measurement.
{"material": "amorphous Ca₀.₆Er₀.₄O₁.₀₃N₀.₁₁ on 4H-SiC", "family": "amorphous insulators on GaN and silicon carbide", "design": {"channel": "4H-SiC", "host": "Ca", "guest": "Er", "share": 0.4, "nitrogen": 0.1}, "what": "one cell of amorphous Ca₀.₆Er₀.₄O₁.₀₃N₀.₁₁", "formula": "Ca30Er20N6O51", "method": "Quenched from the melt with the learned potential PET-MAD, which also gave the vibrations, and relaxed with its cell in r²SCAN (our DFT code). The gap with vibrations is from one snapshot, so its difference from the gap at rest is noisy. A gap is at Γ. It passes over one filled level for every 20 anions, and up to as many empty ones that are spread over fewer than ten atoms. The optical permittivity is from r²SCAN in VASP.", "check_against_measurements": {"summary": "Barriers for holes were compared with 18 photoemission values from three groups, mostly of simple oxides on GaN. A change of insulator within one group's values was 0.63 eV off, against 1.03 eV for predicting no change, but among the metal oxides alone it was hardly better than predicting no change. Barriers for electrons failed the same check (1.6 eV off, no better than no change), and oxynitrides, the interface's own dipole and the other properties are unchecked.", "properties": {"barrier for holes": {"bar": "missed, with an error in a change of 0.63 eV, where 0.5 was allowed and predicting no change gives 1.03", "least_change_taken_as_resolved": "0.65 eV"}}, "failed": {"barrier for electrons": "an error in a change of 1.63 eV, against a bar of 0.50 and 1.60 for predicting no change"}}, "known_limit": "Against 12 measured cases on GaN and SiC, ten of this method's conduction edges were within about 0.8 eV, as often high as low. MgO's was about 3 eV too low, and that of an oxide of Al and Ti 1.5 eV too high. So a change in the barrier for electrons between insulators was no better than predicting none. Where our DFT code holds a lanthanide's 4f shell in the core, it uses pslibrary's PAW files with an added f projector. That projector was set by agreement with VASP, so a repeat in VASP isn't wholly independent.", "caveats": ["The learned potential treated Er as Y. DFT has Er with its 4f shell in the core, so the edges leave out any 4f levels.", "By our own rule, a cell is partly crystallised if its cations' strongest Bragg peak is over half a perfect crystal's. Glassy ones have 0.15 to 0.4 of it, and some lie between.", "The hybrid's gaps of these glasses can miss those of real films by about 2 eV either way. Silica's is 9.9 eV against a measured 8.9 (Afanas'ev and Stesmans, 2000), and MgO's barriers on GaN are 2.3 eV for holes and 0.1 for electrons, against a measured 1.2 and 2.8 (Supardan and colleagues, 2019)."], "quench_ps": 13.8, "partly_crystallised": true, "density_g_cm3": 5.13, "optical_permittivity_zz": 3.614, "gap_ev": {"r2scan": 2.19, "hse06": 2.929, "dielectric_dependent_pbe0": 3.841, "dielectric_dependent_pbe0_with_vibrations": 3.64}, "cations": {"Ca": {"anions_around": 5.267, "median_bond_angstrom": 2.357}, "Er": {"anions_around": 5.25, "median_bond_angstrom": 2.226}}, "largest_force_left_ev_angstrom": 0.041, "structure_from_learned_potential": {"lattice_angstrom": [[12.211, 0.0, 0.0], [0.0, 12.211, 0.0], [0.0, 0.0, 12.211]], "sites_fractional": [["O", 0.1852, 0.5314, 0.726], ["O", 0.3935, 0.6511, 0.6408], ["O", 0.1812, 0.7246, 0.9261], ["Er", 0.488, 0.6824, 0.4845], ["O", 0.8298, 0.4996, 0.4251], ["O", 0.3952, 0.9299, 0.1701], ["Er", 0.15, 0.5902, 0.0513], ["Er", 0.2818, 0.3769, 0.775], ["Ca", 0.3339, 0.1116, 0.7415], ["O", 0.4789, 0.8415, 0.3966], ["Ca", 0.0308, 0.8312, 0.9276], ["O", 0.0539, 0.0126, 0.8906], ["N", 0.1056, 0.6898, 0.1956], ["Ca", 0.6991, 0.0406, 0.0655], ["Er", 0.1176, 0.0222, 0.4695], ["O", 0.7584, 0.6079, 0.2173], ["Ca", 0.2917, 0.8723, 0.009], ["Er", 0.2713, 0.0481, 0.2328], ["O", 0.4091, 0.7632, 0.8919], ["O", 0.007, 0.0367, 0.6136], ["Ca", 0.8598, 0.055, 0.5091], ["Ca", 0.8162, 0.9321, 0.28], ["Ca", 0.2593, 0.5333, 0.5504], ["Er", 0.7653, 0.807, 0.6712], ["O", 0.1808, 0.2358, 0.8045], ["O", 0.6137, 0.3077, 0.3749], ["Ca", 0.953, 0.3786, 0.129], ["O", 0.0495, 0.2169, 0.0997], ["O", 0.89, 0.8315, 0.8032], ["N", 0.6247, 0.456, 0.6591], ["Ca", 0.7007, 0.1245, 0.8141], ["O", 0.6629, 0.8976, 0.1814], ["O", 0.3559, 0.3547, 0.3664], ["O", 0.0744, 0.5524, 0.4859], ["Er", 0.9198, 0.0108, 0.7753], ["O", 0.8884, 0.431, 0.6485], ["Ca", 0.0129, 0.5656, 0.6653], ["N", 0.6953, 0.2975, 0.9057], ["O", 0.3769, 0.516, 0.8787], ["Ca", 0.1929, 0.3065, 0.2077], ["O", 0.4217, 0.0933, 0.3616], ["O", 0.4589, 0.6737, 0.1792], ["O", 0.04, 0.3838, 0.293], ["Er", 0.7337, 0.1924, 0.3077], ["Ca", 0.9587, 0.0494, 0.0488], ["Ca", 0.5124, 0.3889, 0.5132], ["Ca", 0.9353, 0.6631, 0.4305], ["O", 0.6131, 0.1993, 0.6579], ["Er", 0.2636, 0.2512, 0.4834], ["O", 0.1144, 0.3165, 0.5474], ["Ca", 0.473, 0.6307, 0.0031], ["O", 0.4018, 0.2652, 0.8689], ["Ca", 0.3324, 0.7739, 0.2803], ["Ca", 0.4112, 0.5143, 0.2642], ["O", 0.5821, 0.0185, 0.9216], ["O", 0.64, 0.6977, 0.5848], ["Er", 0.9129, 0.6759, 0.1491], ["Er", 0.749, 0.5507, 0.5766], ["N", 0.2123, 0.909, 0.3649], ["O", 0.6906, 0.0354, 0.3934], ["Er", 0.2942, 0.6566, 0.8002], ["Er", 0.9777, 0.3888, 0.4586], ["Ca", 0.0545, 0.2071, 0.6787], ["Ca", 0.8481, 0.3559, 0.8239], ["O", 0.5173, 0.4041, 0.1446], ["O", 0.6437, 0.6936, 0.0133], ["O", 0.8169, 0.0263, 0.9266], ["O", 0.7818, 0.3433, 0.1971], ["Er", 0.4603, 0.249, 0.2626], ["O", 0.1661, 0.1591, 0.3498], ["Ca", 0.7593, 0.289, 0.5997], ["Er", 0.5339, 0.9709, 0.2841], ["O", 0.8704, 0.1977, 0.735], ["O", 0.2536, 0.0952, 0.5719], ["Er", 0.4962, 0.9032, 0.82], ["O", 0.5643, 0.543, 0.4009], ["N", 0.2532, 0.4759, 0.1426], ["O", 0.8377, 0.0935, 0.1889], ["Er", 0.6561, 0.3187, 0.0745], ["Ca", 0.5552, 0.3294, 0.7794], ["O", 0.5994, 0.1642, 0.165], ["O", 0.8783, 0.6799, 0.6021], ["Ca", 0.9919, 0.1702, 0.2789], ["O", 0.3263, 0.6204, 0.3969], ["Ca", 0.5558, 0.6263, 0.7377], ["O", 0.978, 0.5383, 0.0422], ["O", 0.9071, 0.832, 0.0652], ["O", 0.9721, 0.0024, 0.364], ["O", 0.4555, 0.9768, 0.6606], ["O", 0.3354, 0.0111, 0.8983], ["Ca", 0.1768, 0.1343, 0.9655], ["Ca", 0.5996, 0.0467, 0.5677], ["Ca", 0.362, 0.959, 0.496], ["Ca", 0.3701, 0.3758, 0.0292], ["O", 0.1449, 0.9686, 0.1186], ["Ca", 0.4459, 0.1198, 0.9968], ["O", 0.6384, 0.7936, 0.7924], ["Er", 0.7012, 0.4684, 0.309], ["O", 0.9123, 0.7808, 0.3011], ["O", 0.8639, 0.2322, 0.4383], ["Er", 0.6283, 0.7221, 0.1789], ["Er", 0.0727, 0.8625, 0.2507], ["Ca", 0.1602, 0.5482, 0.3099], ["O", 0.759, 0.9836, 0.648], ["Ca", 0.7546, 0.8281, 0.9387], ["N", 0.3339, 0.1995, 0.1329], ["O", 0.3516, 0.3592, 0.614]]}, "structure_after_r2scan": {"lattice_angstrom": [[12.237, -0.284, -0.1], [-0.284, 12.085, -0.068], [-0.1, -0.068, 11.932]], "sites_fractional": [["O", 0.1807, 0.523, 0.7274], ["O", 0.3899, 0.6497, 0.6468], ["O", 0.1711, 0.7183, 0.9179], ["Er", 0.4831, 0.6799, 0.4961], ["O", 0.8286, 0.4976, 0.4286], ["O", 0.387, 0.9184, 0.1707], ["Er", 0.1434, 0.5871, 0.0442], ["Er", 0.2805, 0.3771, 0.7794], ["Ca", 0.3327, 0.1164, 0.7383], ["O", 0.4781, 0.8392, 0.4072], ["Ca", 0.0227, 0.8264, 0.9198], ["O", 0.0553, 0.009, 0.8914], ["N", 0.104, 0.6902, 0.187], ["Ca", 0.7006, 0.06, 0.0587], ["Er", 0.1205, 0.0245, 0.4726], ["O", 0.7536, 0.5943, 0.1995], ["Ca", 0.2788, 0.8762, 0.0048], ["Er", 0.2767, 0.044, 0.2356], ["O", 0.3987, 0.7676, 0.8972], ["O", 0.01, 0.0577, 0.6121], ["Ca", 0.863, 0.0539, 0.5026], ["Ca", 0.8164, 0.9261, 0.2672], ["Ca", 0.2487, 0.5206, 0.5504], ["Er", 0.7587, 0.8149, 0.6713], ["O", 0.1719, 0.2395, 0.8002], ["O", 0.6283, 0.3023, 0.3844], ["Ca", 0.9533, 0.3657, 0.1211], ["O", 0.0592, 0.2151, 0.0983], ["O", 0.8837, 0.8449, 0.7982], ["N", 0.6664, 0.4548, 0.6922], ["Ca", 0.6995, 0.1232, 0.8042], ["O", 0.6613, 0.8906, 0.1597], ["O", 0.3768, 0.3456, 0.3781], ["O", 0.0704, 0.5617, 0.4848], ["Er", 0.9238, 0.025, 0.7734], ["O", 0.9228, 0.4076, 0.6407], ["Ca", 0.009, 0.5674, 0.6702], ["N", 0.6808, 0.2857, 0.9133], ["O", 0.3675, 0.518, 0.882], ["Ca", 0.1991, 0.3065, 0.2076], ["O", 0.4356, 0.0797, 0.3546], ["O", 0.4792, 0.6753, 0.2027], ["O", 0.0459, 0.3848, 0.2871], ["Er", 0.7395, 0.1912, 0.3033], ["Ca", 0.9655, 0.0492, 0.0499], ["Ca", 0.5216, 0.368, 0.5235], ["Ca", 0.9322, 0.6665, 0.4366], ["O", 0.6068, 0.2093, 0.6404], ["Er", 0.2687, 0.2523, 0.4878], ["O", 0.1315, 0.3375, 0.5334], ["Ca", 0.4305, 0.6353, 0.0232], ["O", 0.3943, 0.2679, 0.8742], ["Ca", 0.3294, 0.7671, 0.2848], ["Ca", 0.418, 0.5098, 0.2782], ["O", 0.58, 0.0222, 0.92], ["O", 0.6291, 0.7017, 0.599], ["Er", 0.9144, 0.6662, 0.1455], ["Er", 0.7248, 0.5639, 0.5661], ["N", 0.2106, 0.9037, 0.3717], ["O", 0.6921, 0.028, 0.3796], ["Er", 0.2916, 0.6533, 0.7972], ["Er", 0.9807, 0.3964, 0.455], ["Ca", 0.034, 0.2484, 0.6756], ["Ca", 0.8113, 0.3805, 0.811], ["O", 0.5225, 0.4026, 0.1637], ["O", 0.6088, 0.6637, 0.983], ["O", 0.8202, 0.0323, 0.9248], ["O", 0.7869, 0.3438, 0.2025], ["Er", 0.4702, 0.2411, 0.2671], ["O", 0.1742, 0.1565, 0.3509], ["Ca", 0.7661, 0.2931, 0.5862], ["Er", 0.5347, 0.9508, 0.2786], ["O", 0.8598, 0.2013, 0.7358], ["O", 0.2627, 0.0942, 0.5658], ["Er", 0.4877, 0.9073, 0.8214], ["O", 0.5797, 0.5366, 0.4315], ["N", 0.2637, 0.4885, 0.1401], ["O", 0.8432, 0.0961, 0.1876], ["Er", 0.658, 0.3336, 0.0803], ["Ca", 0.5498, 0.3262, 0.7794], ["O", 0.605, 0.1761, 0.1626], ["O", 0.865, 0.6793, 0.6066], ["Ca", 0.999, 0.1707, 0.2833], ["O", 0.3267, 0.6128, 0.4024], ["Ca", 0.5669, 0.6357, 0.7843], ["O", 0.975, 0.5292, 0.036], ["O", 0.8966, 0.8158, 0.0579], ["O", 0.9767, 0.9959, 0.3609], ["O", 0.4559, 0.9831, 0.6634], ["O", 0.3358, 0.013, 0.8954], ["Ca", 0.1822, 0.1391, 0.9608], ["Ca", 0.5969, 0.0464, 0.5553], ["Ca", 0.3625, 0.9551, 0.4972], ["Ca", 0.3778, 0.3767, 0.0351], ["O", 0.1427, 0.9677, 0.1245], ["Ca", 0.4516, 0.1274, 0.9948], ["O", 0.6352, 0.8134, 0.7955], ["Er", 0.6998, 0.4649, 0.3117], ["O", 0.9096, 0.7736, 0.2958], ["O", 0.8742, 0.2308, 0.4318], ["Er", 0.6374, 0.71, 0.1482], ["Er", 0.0732, 0.8596, 0.2542], ["Ca", 0.1583, 0.5525, 0.3058], ["O", 0.7566, 0.9883, 0.6399], ["Ca", 0.752, 0.8491, 0.9379], ["N", 0.3387, 0.1979, 0.1377], ["O", 0.3637, 0.3462, 0.6281]]}, "run_times": ["r²SCAN and HSE06 on the channel's crystal in our DFT code (8 atoms): 8 s on 16 vCPUs (Intel Xeon).", "melt, quench and vibrations of the glass with PET-MAD, 6 runs (107 atoms): 1,813 to 2,863 s each on 4 vCPUs (AMD EPYC).", "r²SCAN relaxation of the glass in our DFT code, 6 runs (107 atoms): 202 to 1,010 s each on 16 vCPUs (Intel Xeon).", "levels of the glass in our DFT code, once with HSE06 and twice with dielectric-dependent PBE0, 6 runs (107 atoms): 439 to 686 s each on 16 vCPUs (AMD EPYC, Intel Xeon).", "melt and quench of the insulator on the channel with PET-MAD, 10 runs (276 atoms): 507 to 1,521 s each on 16 vCPUs (AMD EPYC, Intel Xeon).", "r²SCAN relaxation of the stack in our DFT code, 10 runs (372 atoms): 309 to 930 s each on 16 vCPUs (AMD EPYC, Intel Xeon)."]}